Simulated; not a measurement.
{"formula": "YTaGe", "space_group": "P4/nmm", "property": "relaxed structure and formation energy", "method": {"name": "r²SCAN", "program": "dft", "known_error": "On alloys and other crystals with few anions or none in our tests, it missed measured formation enthalpies by 0.05 eV per atom and volumes by 1.5% on average. Its competing phases and elements may have used any of our builds. Put on one zero, their energies agreed within 0.13 meV per atom in nine of ten, but about one magnetic run in fifty ended in another state."}, "notes": ["A learned potential took the relaxation's first steps, and DFT finished it. No distortion of lower symmetry was looked for, except any that an order of spins or orbitals brings, so the crystal may be unstable against one.", "The values with spin–orbit coupling rest on a further run, with no atom moved and the spins started along c. All the others leave it out.", "The hull is built from a list of measured and predicted phases of these elements, in the same method. Most of those were relaxed by a learned potential and then loosely by DFT, which in a few left the potential's cell as it was.", "In our tests the cohesive energies of 22 transition metals missed by 0.4 eV per atom on average, and a compound carries its elements' errors in proportion.", "The states at the Fermi level are averaged over about 0.1 eV.", "The formation energy is relative to hcp Y (ferromagnetic in r²SCAN, unlike the real metal; the moments lower that metal by about 40 meV per Y atom), bcc Ta and diamond Ge.", "Our list of phases has no other structure of this formula, so none was compared.", "r²SCAN can give a metal moments that are too large, or that the real one lacks, and can choose the wrong order."], "structure": {"origin_choice": 2, "cell": {"a": 4.006, "c": 7.89}, "sites": [["Y", "2c", 0.25, 0.25, 0.3522], ["Ta", "2a", 0.75, 0.25, 0], ["Ge", "2c", 0.25, 0.25, 0.7582]], "relaxed_in": "r²SCAN", "before_relaxation": {"source": "a calculated one, made by putting other elements into a structure from the Materials Project or the Crystallography Open Database and relaxing it with the learned potential PET-OMat", "space_group": "P4/nmm", "origin_choice": 2, "cell": {"a": 4.027, "c": 7.844}, "sites": [["Y", "2c", 0.25, 0.25, 0.3519], ["Ta", "2a", 0.75, 0.25, 0], ["Ge", "2c", 0.25, 0.25, 0.7527]]}}, "values": {"formation_energy_eV_per_atom": -0.697, "energy_above_hull_meV_per_atom": 4, "cohesive_energy_eV_per_atom": 6.02, "band_gap_eV": 0.0, "states_at_fermi_level_per_eV_per_atom": 0.31, "unenhanced_sommerfeld_coefficient_mJ_per_K2_per_mol_of_atoms": 0.72, "density_g_per_cm3": 8.98, "volume_Å3_per_atom": 21.1, "magnetic_order": "ferromagnetic", "kind_of_order_is_decided_in_this_method": true, "net_moment_μB_per_formula_unit": 0.67, "formation_energy_with_spin_orbit_eV_per_atom": -0.696, "band_gap_with_spin_orbit_eV": 0.0, "states_at_fermi_level_with_spin_orbit_per_eV_per_atom": 0.31, "dimensions_of_bonding": 3, "is_polar": false, "nearest_neighbours_Å": {"Ta–Ge": 2.77, "Y–Ge": 2.96}, "neighbours": {"Y": "5 Ge (4 at 2.96 and 1 at 3.20 Å), 4 Ta at 3.43 Å and 4 Y at 3.67 Å", "Ta": "4 Ge at 2.77 Å, 4 Ta at 2.83 Å and 4 Y at 3.43 Å", "Ge": "4 Ta at 2.77 Å and 5 Y (4 at 2.96 and 1 at 3.20 Å)"}, "lowest_mixture_of_other_formulas": [{"formula": "Y4Ge3", "space_group": "I-43d", "share_of_atoms": 0.583, "formation_energy_eV_per_atom": -1.013, "structure_is_by_analogy": true}, {"formula": "Ta3Ge", "space_group": "P4_2/n", "share_of_atoms": 0.333, "formation_energy_eV_per_atom": -0.329, "structure_is_from": "the Materials Project"}, {"formula": "Ta", "space_group": "P-42_1m", "share_of_atoms": 0.083, "formation_energy_eV_per_atom": -0.01, "lies_below_the_elements_reference": true, "structure_is_from": "the Materials Project"}], "energy_above_that_mixture_meV_per_atom": 4}, "notes_on_the_results": {"notes": ["The relaxed crystal is itself among the listed phases, one from OQMD."]}, "run_times": {"relaxation_and_ground_state": ["r²SCAN single point, 14 runs: from 4 s (6 atoms, 64 k-points, spin-polarised) to 3.5 min (24 atoms, 96 k-points, spin-polarised, light settings) on 4 vCPUs, summing to 7.7 min.", "r²SCAN single point (12 atoms, 192 k-points, spin-polarised, light settings): 13 s on 16 vCPUs (AMD EPYC).", "r²SCAN relaxation (6 atoms, 294 k-points, spin-polarised, 5 steps): 22 s on 4 vCPUs (AMD EPYC).", "r²SCAN single point with band energies (6 atoms, 784 k-points, bands at 160 k-points, spin-polarised): 25 s on 4 vCPUs (Intel Xeon 6975P-C).", "r²SCAN single point with density of states (6 atoms, 144 k-points, 1,152-point k-mesh for the density of states, spin-polarised): 12 s on 4 vCPUs (Intel Xeon 6975P-C).", "r²SCAN+SOC single point with density of states (6 atoms, 144 k-points, 1,152-point k-mesh for the density of states): 28 s on 4 vCPUs (Intel Xeon 6975P-C).", "Together these used 40 vCPU-minutes."]}}